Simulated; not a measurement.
{"formula": "TbCrO3", "space_group": "Pnma", "property": "magnetic ground state among collinear orders", "method": {"name": "r²SCAN+U (U = 1 eV on Cr)", "program": "our DFT code", "known_error": "On oxides and halides with a U in our tests, it told rightly whether a magnet has a net moment or is an antiferromagnet in 158 of 184, missed measured ordered moments by 0.3 μB on average, and gave an order to 10 of 11 that really have none. Its competing phases and elements may have used one too. Put on one zero, their energies agreed within 0.13 meV per atom in nine of ten, but about one magnetic run in fifty ended in another state."}, "notes": ["The moments are spins alone, and a site's is that within a sphere whose radius is about 0.4 of its atom's shortest bond.", "Tb is calculated as trivalent, with its 4f electrons held in the core, so their moment and levels are left out. Its PAW file is pslibrary's, regenerated with an added f projector that was set by agreement with VASP.", "Tb's filled 4f level can really lie above the anions' bands, and narrow the gap greatly.", "In our tests on oxides, the gap in r²SCAN with a U missed measured ones by 0.5 eV on average, and was about as often too wide as too narrow."], "caution": "Some of these results are doubtful; see the notes after them.", "structure": {"cell": {"a": 5.535, "b": 7.563, "c": 5.259}, "sites": [["Tb", "4c", 0.0659, 0.25, 0.4825], ["Cr", "4a", 0, 0, 0], ["O", "4c", 0.4669, 0.25, 0.6031], ["O", "8d", 0.1996, 0.553, 0.6953]], "relaxed_in": "r²SCAN+U (U = 1 eV on Cr)", "starting_structure": "a calculated one from the Materials Project"}, "values": {"magnetic_order_without_4f_moments": "antiferromagnetic", "kind_of_order_is_decided_in_this_method": true, "net_moment_without_4f_moments_μB_per_formula_unit": 0.0, "site_moments_without_4f_moments_μB": {"Cr": [2.37, -2.37]}, "list_of_orders": [{"order": "the ground state's order (spins opposed in all of the Cr–Cr pairs at 3.78 Å, all at 3.82 Å and none at 5.26 Å)", "energy_meV_per_magnetic_atom": -26}, {"order": "spins opposed in half of the Cr–Cr pairs at 3.78 Å, all at 3.82 Å and none at 5.26 Å", "energy_meV_per_magnetic_atom": -22}, {"order": "spins opposed in none of the Cr–Cr pairs at 3.78 Å, all at 3.82 Å and none at 5.26 Å", "energy_meV_per_magnetic_atom": -19.1}, {"order": "spins opposed in all of the Cr–Cr pairs at 3.78 Å, half at 3.82 Å and all at 5.26 Å", "energy_meV_per_magnetic_atom": -17.6}, {"order": "parallel spins", "energy_meV_per_magnetic_atom": 0}]}, "measured": ["The measured magnetic order of its Cr atoms is antiferromagnetic (quoted by Dubey et al., arXiv:2406.19784, 2024).", "A real order can be non-collinear, or repeat over a longer distance than any of the few arrangements that are calculated."], "ground_state": {"method": "r²SCAN+U", "program": "our DFT code", "energy_above_hull_meV_per_atom": 0}, "notes_on_the_results": {"notes": ["By their coarse meshes of k-points, the list's energies can be several meV off.", "Spins are opposed in all of the Cr–Cr pairs at 3.78 Å and in all at 3.82 Å. The spins form alternating (110) layers, 2.2 Å apart. The pairs that O bridges at over 140° are Cr–O–Cr at 3.78 Å (146°) and 3.82 Å (147°), all opposed.", "This is the lowest state found from 18 collinear starts. The list's distances and energies, per Cr, are from rougher runs with fewer k-points, on the structure relaxed from parallel spins. With the two compared states relaxed and with the full k-points, this state lies 28 meV per Cr below parallel spins. The list leaves out further states, from −17.3 up."]}}